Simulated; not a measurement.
{"film": "amorphous In–Ga–Zn oxide (In:Ga:Zn = 2:1:2)", "defect": "one added H", "method": "Plane-wave PAW DFT in VASP 6.6.1, with the potentials In_d, Ga_d_GW, Zn, O and H, at 450 eV, in a periodic amorphous cell of about 72 metal atoms, made self-consistent at the one k-point (¼, ¼, ¼). Each run begins with a rough one in PBEsol, which in a charged cell gives a BRMIX warning, as it starts from neutral atoms. Every run is a single point at a structure that r²SCAN relaxed in our DFT code, in a cell that a learned potential had quenched. A defect's structure is a minimum from a search about one site. It needn't be the lowest there, nor its charge the stable one. The cell has one defect for about 100 O, and a uniform background cancels any charge. Its O are matched to the perfect film's by the least movement, which also names any vacant site, and a distance from the defect is from the nearest of that site and its H. r²SCAN and LAK are meta-GGAs, and HSE06 is a screened hybrid. A quadrupole coupling, as NMR sees it, is C_Q = eQV_zz/h, where V_zz is the largest principal value in size of the electric field gradient at the nucleus, with the atoms at rest and no spin. η is that tensor's asymmetry, from 0 to 1, and near 1 the sign of C_Q means little. Q is 2.85783 for ²H, −25.58 for ¹⁷O, 772 for ¹¹⁵In, 107 for ⁷¹Ga and 122 for ⁶⁷Zn, in mb (Pyykkö, Mol. Phys. 116, 1328, 2018), the last good to 8%. The cores are frozen, so their polarisation is left out. The atoms described are any H, any hydroxyl's O, the nearest metal to any H on metal and, where electrons are trapped, the nearby metal or pair of metals whose spheres gain most s electrons in r²SCAN. Beside an H, those must also match the metals that hold the electrons in our DFT code. If that leaves no O or no metal, the most changed one is added, which is that within 4 Å whose 1s level the defect moves most, up or down. In, Ga and Zn count as bonded to O within 2.65, 2.35 and 2.5 Å, and to H within 2.45, 2.2 and 2.25, and H to O within 1.3.", "film's_making": "The film is modelled by 7 cubic, periodic and stoichiometric cells of 161 atoms, with no surface and no hydrogen of their own. A learned potential cooled each from a melt, at 10 K/ps from 1,900 to 700 K, at no pressure. 1 more of this film's cells was dropped for beginning to crystallise. r²SCAN relaxed the cells to zero pressure, though a cube keeps a shear stress of about 1 GPa, and aged them: it put a vacancy (neutral, and +2) or a proton at each O, or a hydride beside each metal atom, relaxed, undid that and relaxed again, and kept any form that was over 0.04 eV lower with no O–O or metal–metal bond. A wider search can still find lower ones. A sputtered or ALD film isn't made so, and its structure may differ.", "known_errors": "Against PySCF's r²SCAN with all electrons in 11 small molecules, the gradients at In, Ga and Zn were on average 10 to 12% too small with the usual potentials, and 2 to 4% with semicore ones, which free the next s and p shells. With either they were about 4% too small at O, and 3% too large at H. In four cells of amorphous InGaZnO₄, semicore potentials raised In's by 10%, Ga's by 9% and Zn's by 4%. No value here is corrected for that. In five defects' cells with the usual potentials, a cutoff of 600 eV or four k-points moved an element's in r²SCAN by under 1% on average. No larger cell was tried, and no second code has repeated a film.", "lab_check": "Against seven measured couplings of Zn, Ga and O in crystalline oxides and hydroxides, r²SCAN's median miss was 20%, which misses our bar of 15%, LAK's 20% and HSE06's 18%. r²SCAN's were 20 to 26% too small at three Ga, 43% at the one Zn, and up to 17% too large at three O. With semicore potentials, which we tried afterwards, its median miss was 18%. We found none at In or H, or in a film.", "series": "Quadrupole couplings: added H atoms in amorphous In–Ga–Zn oxide (In:Ga:Zn = 2:1:2)", "cell": {"name": "cell 1, site 73", "atoms_with_no_defect": "In28 Ga14 Zn28 O91", "side_Å": 12.74, "film's_density_g/cm³": 6.03}, "charge": "−1", "hydrogen_is": "a hydroxyl", "atoms_within_4_Å_of_the_defect_or_described_below,_by_their_numbers_in_this_cell,_xyz_in_Å": "H 161: 0.00 0.00 0.00; O 73: 0.30 -0.54 0.75; O 143: -1.72 1.14 -0.01; Zn 63: 0.69 0.84 2.05; In 9: -2.08 -0.61 1.25; Zn 45: 1.94 -1.62 0.25; In 2: 1.88 1.46 -0.98; Ga 30: -0.49 2.58 -0.61; O 119: -1.77 -2.06 -0.25; O 115: -0.41 -0.21 -2.73; In 5: -0.34 -2.14 -1.83; O 84: -1.20 0.90 2.64; O 105: 2.99 -0.36 -0.76; O 82: 1.09 -3.14 -0.59; Zn 62: -2.10 2.47 1.93; O 118: 1.46 2.64 2.32; Ga 33: -2.20 0.03 -3.13; O 79: -1.71 2.81 -1.99; Ga 32: -3.17 2.03 -0.88; O 101: 2.09 0.32 3.31; O 103: -0.93 3.73 0.84; O 106: 2.72 -2.11 1.92", "about_this_form": ["In r²SCAN this form's highest filled level lies over the conduction edge or within 0.3 eV of it, so in a larger cell the band may take its electrons.", "Its H is bonded as at charge +1, and metals nearby trap the two further electrons. Except in Ga-rich films with no In, such forms nearly always lie over their site's form at +1 in HSE06, even with the Fermi level at the conduction edge.", "The film doesn't go back once this defect is undone, so its changes include a lasting rearrangement."], "nuclei": [{"nucleus": "²H of atom 161", "is": "a hydroxyl's H", "neighbours_(and_how_many_O_each_metal_has)": "nearest O at 0.973 and 2.07 Å; its O has Zn at 1.94 Å (4 O), Zn at 2.03 Å (4 O), In at 2.43 Å (6 O)", "C_Q_MHz": {"r²SCAN": 0.267, "LAK": 0.266, "HSE06": 0.268}, "η": {"r²SCAN": 0.01, "LAK": 0.01, "HSE06": 0.01}}, {"nucleus": "¹⁷O of atom 73", "is": "a hydroxyl's O", "neighbours_(and_how_many_O_each_metal_has)": "Zn at 1.94 Å (4 O), Zn at 2.03 Å (4 O), In at 2.43 Å (6 O); H at 0.973 Å", "from_the_defect_Å": 0.97, "in_the_perfect_film": "Zn at 1.90 Å (4 O), Ga at 1.96 Å (5 O), In at 2.08 Å (5 O)", "moved_from_there_Å": 1.49, "in_the_perfect_film_in_r²SCAN": {"C_Q_MHz": 3.15, "η": 0.62}, "C_Q_MHz": {"r²SCAN": -5.69, "LAK": -6.09, "HSE06": -5.65}, "η": {"r²SCAN": 0.29, "LAK": 0.26, "HSE06": 0.33}}, {"nucleus": "¹¹⁵In of atom 2", "is": "a metal with a share of the trapped electrons", "neighbours": "O at 2.10, 2.14, 2.16 and 2.47 Å; nearest metal Ga at 2.65 Å", "from_the_defect_Å": 2.58, "in_the_perfect_film": "O at 2.08, 2.09, 2.10, 2.11 and 2.15 Å; nearest metal Ga at 2.95 Å", "moved_from_there_Å": 0.28, "s_electrons_gained_in_r²SCAN": 0.15, "in_the_perfect_film_in_r²SCAN": {"C_Q_MHz": 277, "η": 0.05}, "C_Q_MHz": {"r²SCAN": -303, "LAK": -321, "HSE06": -338}, "η": {"r²SCAN": 0.81, "LAK": 0.73, "HSE06": 0.76}}, {"nucleus": "⁷¹Ga of atom 30", "is": "a metal with a share of the trapped electrons", "neighbours": "O at 1.86, 1.90, 1.91 and 1.99 Å; nearest metal In at 2.65 Å", "from_the_defect_Å": 2.7, "in_the_perfect_film": "O at 1.91, 1.92, 1.92, 1.96 and 1.99 Å; nearest metal In at 2.95 Å", "moved_from_there_Å": 0.48, "s_electrons_gained_in_r²SCAN": 0.06, "in_the_perfect_film_in_r²SCAN": {"C_Q_MHz": 10.2, "η": 0.54}, "C_Q_MHz": {"r²SCAN": -8.7, "LAK": -8.6, "HSE06": -9.2}, "η": {"r²SCAN": 0.82, "LAK": 0.82, "HSE06": 0.84}}], "other_atoms_within_4_Å": {"columns": "the atom (and its neighbours), its distance from the defect in Å, C_Q in MHz in the perfect film in r²SCAN, the same here in r²SCAN, LAK and HSE06, and η here in r²SCAN", "rows": ["O 143 (InGa2Zn, was InGa2) 2.07 3.91 4.14 3.90 4.21 0.57", "Zn 63 (4 O) 2.32 -21.7 22.5 22.7 22.5 0.78", "In 9 (6 O, was 5 O) 2.50 -118 152 149 162 0.96", "Zn 45 (4 O, was 3 O) 2.54 56.0 19.6 19.9 19.9 0.23", "O 119 (In2Zn) 2.72 5.67 5.13 4.83 5.32 0.74", "O 115 (InGaZn) 2.77 5.48 5.32 5.04 5.54 0.41", "In 5 (6 O) 2.84 -226 151 151 162 0.86", "O 84 (InZn3) 3.04 -2.20 1.68 1.72 1.71 0.67", "O 105 (In2Zn) 3.10 4.25 4.26 3.84 4.47 0.63", "O 82 (In2Zn) 3.37 2.75 -2.04 -1.90 -2.21 0.88", "Zn 62 (5 O, was 4 O) 3.77 16.1 -15.5 -15.8 -16.2 0.42", "O 118 (Ga2Zn) 3.81 -4.83 4.26 3.87 4.48 0.86", "Ga 33 (4 O, was 5 O) 3.83 -15.6 18.7 18.7 19.5 0.65", "O 79 (InGa2, was In2Ga2) 3.85 2.63 2.06 1.86 2.20 0.99", "Ga 32 (5 O) 3.86 26.5 -20.2 -20.4 -21.0 0.84", "O 101 (In2GaZn) 3.92 -1.35 -1.54 -1.55 -1.56 0.82", "O 103 (InGa2Zn, was Ga2Zn) 3.94 -2.60 2.36 2.19 2.47 0.15", "O 106 (In3Zn) 3.95 1.32 -1.83 -1.78 -1.91 0.60"]}, "run_times": ["r²SCAN ground state, with core levels and field gradients, in VASP, 2 runs (161 to 162 atoms): 539 to 555 s each on 16 vCPUs (Intel Xeon).", "LAK ground state, with core levels and field gradients, in VASP (162 atoms): 880 s on 16 vCPUs (AMD EPYC).", "HSE06 ground state, with core levels and field gradients, in VASP (162 atoms): 2,639 s on 16 vCPUs (Intel Xeon)."]}